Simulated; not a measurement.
{"conductor": "Pd2Al3 (D513)", "space_group": "P-3m1 (164)", "shape": "a free-standing (0001) film with both faces ending in Al that, as cut, lies 1.02 Å above the next layer, of Pd", "atoms_in_the_bare_cut's_repeat": "Al3Pd2", "nominal_thickness_nm_at_r²SCAN's_lattice": 0.52, "series": ["The (0001) films of Pd2Al3 (D513) with both faces ending in Al that, as cut, lies 1.02 Å above the next layer, of Pd"], "about": "The ballistic conductance counts the channels that are open along the current, with the atoms at rest. It's the most that this perfect periodic structure could pass, with ideal contacts, and isn't a resistivity: a real line conducts far less once it's longer than a mean free path, and roughness can scatter its surface's states most.", "method": "Plane-wave PAW DFT in VASP, in r²SCAN, PBEsol, RPBE and PBEsol+SOC, at 450 eV, with the datasets Al and Pd, about 15 Å of vacuum and no dipole correction. The structure is r²SCAN's, and in PBEsol and RPBE it's scaled evenly to that method's own bulk volume, without being relaxed again. PBEsol+SOC adds spin–orbit coupling to PBEsol's converged potential, without further self-consistency. The self-consistent run, which gives the work function, has a Gaussian smearing of 0.06 eV, and k-points that span 60 Å or more. In its fixed potential we took the bands and their slopes at 484 k-points in r²SCAN, on a mesh that is 4 times as fine near the Fermi level. Our own script then continued each level linearly across its cell of that mesh, found the chemical potential at 300 K, and averaged the number of open channels over the electrons' energies. The bulk's values are calculated likewise, along the same direction. The nominal thickness is that of a layer that holds the conductor's atoms at the bulk's mean volume for an atom. The excess energy is at 0 K, over as much of the bulk crystal as its atoms make. 1 fΩ m² is 10⁻¹⁵ Ω m², and one quantum is 77.5 µS.", "structure_found_by": "It's a flat cut through the crystal. It keeps r²SCAN's bulk lattice along its plane, in the shortest repeat. PBEsol relaxed all its atoms, both as cut and from a shaken start with no symmetry. The shaken one ended no lower, to within 4 meV, so r²SCAN then relaxed the other. Longer repeats and other packings weren't searched, so it needn't be the lowest form, and a real film might reconstruct or break up. r²SCAN's relaxation has 0.1 eV of smearing, and k-points that span 40 Å or more. With those it also tried a start with parallel moments and one with mixed signs. No moment of 0.1 μB stayed that lowers the cell by 3 meV, so the final runs start with no spin.", "tests": "Our sums gave free electrons' exact conductance within 1% in one, two and three dimensions, but they can miscount at a node or a small gap, usually upwards, unless the mesh there is very fine. Several metals' bulk conductances are within about 1% of those that a second code, our DFT code, gave by another method, and CoSi's and CuAl2's within 3%. A finer mesh moved most tested bulks' by at most about 1%. In seven films, of Cu, Ru, Mo, NiAl, MoP, CoSi and NbAs, a cutoff of 600 eV, 5 Å more vacuum, denser k-points or a finer mesh for the bands moved r²SCAN's conductance by at most 1.1%, its excess energy by 0.4% and its work function by 0.03 eV (0.7%). ", "lab_check": "The conductance hasn't been checked against measurements. The work functions missed our check, on 24 clean faces of ten elements, in films of 1.5 nm or more, against Derry, Kern and Worth's recommended values (as arXiv:1902.07811 quotes them). On average r²SCAN's were 0.28 eV (5.9%) off, PBEsol's 0.20 eV (4.2%) and RPBE's 0.41 eV (8.7%), mostly too low, where our mark was 5%. Their changes between faces were 38 to 43% off, against a mark of 35%, though about 89% had the right sign.", "results": {"r²SCAN": {"ballistic_conductance_along": {"[11-20]": {"in_quanta_of_2e2_over_h_per_nm_of_width": 4.65, "per_area_of_the_cross_section_per_fOhm_m2": 0.699, "the_bulk's_per_fOhm_m2": 0.538, "over_the_bulk's": 1.3, "quanta_with_the_chemical_potential_shifted_by_eV": {"-0.2": 5.56, "-0.1": 5.25, "+0.1": 4.0, "+0.2": 3.44}, "conductivity_over_the_bulk's_if_all_states_had_one_lifetime": 1.27}, "[1-100]": {"in_quanta_of_2e2_over_h_per_nm_of_width": 4.66, "per_area_of_the_cross_section_per_fOhm_m2": 0.699, "the_bulk's_per_fOhm_m2": 0.548, "over_the_bulk's": 1.28, "quanta_with_the_chemical_potential_shifted_by_eV": {"-0.2": 5.51, "-0.1": 5.22, "+0.1": 4.03, "+0.2": 3.47}, "conductivity_over_the_bulk's_if_all_states_had_one_lifetime": 1.27}}, "density_of_states_at_the_chemical_potential_per_eV_and_atom_of_the_conductor": 0.264, "the_bulk's_density_of_states": 0.22, "work_function_eV": 4.5, "excess_energy_eV_per_atom": 0.59, "excess_energy_per_nominal_surface_J_m2": 1.53}, "PBEsol": {"lengths_scaled_by": 0.9976, "ballistic_conductance_along": {"[11-20]": {"in_quanta_of_2e2_over_h_per_nm_of_width": 4.66, "per_area_of_the_cross_section_per_fOhm_m2": 0.701, "the_bulk's_per_fOhm_m2": 0.558, "over_the_bulk's": 1.26, "quanta_with_the_chemical_potential_shifted_by_eV": {"-0.2": 5.7, "-0.1": 5.32, "+0.1": 3.99, "+0.2": 3.55}, "conductivity_over_the_bulk's_if_all_states_had_one_lifetime": 1.25}, "[1-100]": {"in_quanta_of_2e2_over_h_per_nm_of_width": 4.68, "per_area_of_the_cross_section_per_fOhm_m2": 0.704, "the_bulk's_per_fOhm_m2": 0.57, "over_the_bulk's": 1.24, "quanta_with_the_chemical_potential_shifted_by_eV": {"-0.2": 5.66, "-0.1": 5.31, "+0.1": 4.04, "+0.2": 3.61}, "conductivity_over_the_bulk's_if_all_states_had_one_lifetime": 1.25}}, "density_of_states_at_the_chemical_potential_per_eV_and_atom_of_the_conductor": 0.273, "the_bulk's_density_of_states": 0.239, "work_function_eV": 4.44, "excess_energy_eV_per_atom": 0.588, "excess_energy_per_nominal_surface_J_m2": 1.54}, "RPBE": {"lengths_scaled_by": 1.014, "ballistic_conductance_along": {"[11-20]": {"in_quanta_of_2e2_over_h_per_nm_of_width": 4.69, "per_area_of_the_cross_section_per_fOhm_m2": 0.695, "the_bulk's_per_fOhm_m2": 0.546, "over_the_bulk's": 1.27, "quanta_with_the_chemical_potential_shifted_by_eV": {"-0.2": 5.79, "-0.1": 5.38, "+0.1": 4.09, "+0.2": 4.56}, "conductivity_over_the_bulk's_if_all_states_had_one_lifetime": 1.27}, "[1-100]": {"in_quanta_of_2e2_over_h_per_nm_of_width": 4.71, "per_area_of_the_cross_section_per_fOhm_m2": 0.698, "the_bulk's_per_fOhm_m2": 0.56, "over_the_bulk's": 1.25, "quanta_with_the_chemical_potential_shifted_by_eV": {"-0.2": 5.76, "-0.1": 5.36, "+0.1": 4.13, "+0.2": 4.62}, "conductivity_over_the_bulk's_if_all_states_had_one_lifetime": 1.27}}, "density_of_states_at_the_chemical_potential_per_eV_and_atom_of_the_conductor": 0.285, "the_bulk's_density_of_states": 0.251, "work_function_eV": 4.28, "excess_energy_eV_per_atom": 0.494, "excess_energy_per_nominal_surface_J_m2": 1.25}, "PBEsol+SOC": {"lengths_scaled_by": 0.9976, "ballistic_conductance_along": {"[11-20]": {"in_quanta_of_2e2_over_h_per_nm_of_width": 4.65, "per_area_of_the_cross_section_per_fOhm_m2": 0.701, "the_bulk's_per_fOhm_m2": 0.555, "over_the_bulk's": 1.26, "quanta_with_the_chemical_potential_shifted_by_eV": {"-0.2": 5.66, "-0.1": 5.31, "+0.1": 3.99, "+0.2": 3.53}, "conductivity_over_the_bulk's_if_all_states_had_one_lifetime": 1.26}, "[1-100]": {"in_quanta_of_2e2_over_h_per_nm_of_width": 4.67, "per_area_of_the_cross_section_per_fOhm_m2": 0.703, "the_bulk's_per_fOhm_m2": 0.567, "over_the_bulk's": 1.24, "quanta_with_the_chemical_potential_shifted_by_eV": {"-0.2": 5.62, "-0.1": 5.29, "+0.1": 4.03, "+0.2": 3.59}, "conductivity_over_the_bulk's_if_all_states_had_one_lifetime": 1.26}}, "density_of_states_at_the_chemical_potential_per_eV_and_atom_of_the_conductor": 0.275, "the_bulk's_density_of_states": 0.239}}, "agreement_on_the_conductance_per_area": {"[11-20]": {"range_across_methods_as_percent_of_their_mean": 1, "it_is": "above the bulk's in every method"}, "[1-100]": {"range_across_methods_as_percent_of_their_mean": 1, "it_is": "above the bulk's in every method"}}, "inside_the_film": {"about": "In r²SCAN. The shares of the conductance along [11-20] weigh each state by its projections on the atoms' spheres, which favour d orbitals.", "layers": 5, "spacings_of_the_top_layers_in_the_bulk_and_here_A": [[1.016, 0.783], [0.811, 0.9], [0.811, 0.9]], "percent_of_the_conductance_by_layer_from_the_top": [["Al", 9.0], ["Pd", 37.2], ["Al", 7.6], ["Pd", 37.2], ["Al", 9.0]]}, "structure_in_r²SCAN": {"repeat_A": [[4.2184, 0.0, 0.0], [2.1092, 3.6533, 0.0]], "currents'_directions": {"[11-20]": [1.0, 0.0, 0.0], "[1-100]": [0.0, -1.0, 0.0]}, "atoms_A": [["Al", 6.328, 1.218, 7.667], ["Pd", 2.109, -1.218, 8.45], ["Al", 4.218, 0.0, 9.35], ["Pd", 6.328, 1.218, 10.25], ["Al", 2.109, -1.218, 11.033]]}, "run_times": ["r²SCAN relaxation of a bulk crystal, in VASP, 2 runs (5 atoms): 88 to 93 s each on 16 vCPUs (AMD EPYC, Intel Xeon).", "r²SCAN bands of a bulk crystal, in VASP (5 atoms): 320 s on 32 vCPUs (AMD EPYC).", "PBEsol relaxation of a bulk crystal, in VASP, 2 runs (5 atoms): 19 to 89 s each on 16 vCPUs (AMD EPYC).", "PBEsol bands of a bulk crystal, in VASP (5 atoms): 315 s on 32 vCPUs (Intel Xeon).", "RPBE relaxation of a bulk crystal, in VASP, 2 runs (5 atoms): 21 to 83 s each on 16 vCPUs (AMD EPYC).", "RPBE bands of a bulk crystal, in VASP (5 atoms): 164 s on 32 vCPUs (AMD EPYC).", "PBEsol bands with spin–orbit coupling of a bulk crystal, in VASP (5 atoms): 662 s on 32 vCPUs (AMD EPYC).", "PBEsol relaxation of a film, in VASP, 2 runs (5 atoms): 34 to 156 s each on 16 vCPUs (Intel Xeon).", "r²SCAN relaxation of a film, in VASP (5 atoms): 74 s on 16 vCPUs (AMD EPYC).", "r²SCAN single point of a film, in VASP, 2 runs (5 atoms): 163 to 177 s each on 16 vCPUs (AMD EPYC, Intel Xeon).", "r²SCAN bands of a film, in VASP (5 atoms): 968 s on 16 vCPUs (Intel Xeon).", "r²SCAN single point of a bulk crystal, in VASP (5 atoms): 152 s on 16 vCPUs (Intel Xeon).", "PBEsol bands of a film, in VASP (5 atoms): 483 s on 16 vCPUs (Intel Xeon).", "PBEsol single point of a bulk crystal, in VASP (5 atoms): 56 s on 16 vCPUs (AMD EPYC).", "RPBE bands of a film, in VASP (5 atoms): 718 s on 16 vCPUs (AMD EPYC).", "RPBE single point of a bulk crystal, in VASP (5 atoms): 85 s on 16 vCPUs (Intel Xeon).", "PBEsol bands with spin–orbit coupling of a film, in VASP (5 atoms): 1,885 s on 16 vCPUs (AMD EPYC)."]}